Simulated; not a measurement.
{"series": "added H (8/3 for each (1×1) cell), on bare (110) faces of the class: compound semiconductor", "what_changes": "the material, and with it the slab's cell and thickness", "about": "These values are gathered from the members' own records, and the series may have further members that aren't given here. A pair of members is compared in the methods that have both. The methods disagree on it if two put it in opposite orders, each by more than any stated margin, and it's otherwise too close to tell if one is within that margin. Signs are counted likewise. A percentage is null where the mean size is within the margin. Agreement between methods doesn't show that they're right.", "quantities": [{"quantity": "the mean energy of 1/2 H₂(g) → H(surface), in eV", "methods_and_checks": ["r²SCAN+rVV10, on the lowest structures that a search on learned potentials and DFT's relaxations found. A mean or a change counts from the starting surface. RPBE, rev-vdW-DF2 and HSE06 are single points on the r²SCAN+rVV10 structures and lattice, and of those only rev-vdW-DF2 has dispersion. The cell keeps the untreated lattice, so a modified layer can be strained. Energies have no zero-point, thermal or spin–orbit terms, and none is a barrier. Against measurements, r²SCAN+rVV10 overbound atoms on metals by a mean 12% of their bonds (28% for halogens), where RPBE erred by 5%, and its shifts of levels were off by 38%. Both missed our marks. No binding energy was checked on a semiconductor."], "members": [{"member": "bare GaAs(110), at 11.8 per nm²", "note": "Back bonds broken in the cell: 2. Added atoms that lie beneath a neighbour: 0. Atoms other than H, N, O, S and halogens that lie over 1.2 Å from the starting places that they best match: 2 Ga (up to 1.8 Å; 2 lifted by over 1.5 Å, and at most 1.8).", "r²SCAN+rVV10": -0.03, "RPBE": 0.11, "rev-vdW-DF2": 0.04, "HSE06": -0.01}, {"member": "bare InP(110), at 10.9 per nm²", "note": "Back bonds broken in the cell: 4. Added atoms that lie beneath a neighbour: 0. Atoms other than H, N, O, S and halogens that lie over 1.2 Å from the starting places that they best match: 1 In (up to 2.3 Å) and 1 P (up to 2.6 Å; 1 lifted by over 1.5 Å, and at most 2.4). New bonds among the surface's own atoms: 2 In–In.", "r²SCAN+rVV10": -0.09, "RPBE": 0.02, "rev-vdW-DF2": -0.05, "HSE06": -0.1}], "agreement": {"margin": 0.03, "all methods": {"on_each_member's_sign": {"agree": 0, "disagree": 0, "too_close_to_tell": 2}, "on_each_pair's_order": {"agree": 1, "disagree": 0}}, "RPBE against r²SCAN+rVV10": {"on_each_member's_sign": {"agree": 0, "disagree": 0, "too_close_to_tell": 2}, "on_each_pair's_order": {"agree": 1, "disagree": 0}, "mean_difference": 0.125, "mean_absolute_difference_as_percent_of_the_mean_size": 208.3, "mean_absolute_difference_in_changes_between_members_as_percent_of_their_mean_size": 50.0}, "rev-vdW-DF2 against r²SCAN+rVV10": {"on_each_member's_sign": {"agree": 1, "disagree": 0, "too_close_to_tell": 1}, "on_each_pair's_order": {"agree": 1, "disagree": 0}, "mean_difference": 0.055, "mean_absolute_difference_as_percent_of_the_mean_size": 91.7, "mean_absolute_difference_in_changes_between_members_as_percent_of_their_mean_size": 50.0}, "HSE06 against r²SCAN+rVV10": {"on_each_member's_sign": {"agree": 1, "disagree": 0, "too_close_to_tell": 1}, "on_each_pair's_order": {"agree": 1, "disagree": 0}, "mean_difference": 0.005, "mean_absolute_difference_as_percent_of_the_mean_size": 25.0, "mean_absolute_difference_in_changes_between_members_as_percent_of_their_mean_size": 50.0}}}, {"quantity": "the rise of the vacuum level over the slab's inside, in eV", "methods_and_checks": ["r²SCAN+rVV10, on the lowest structures that a search on learned potentials and DFT's relaxations found. A mean or a change counts from the starting surface. RPBE, rev-vdW-DF2 and HSE06 are single points on the r²SCAN+rVV10 structures and lattice, and of those only rev-vdW-DF2 has dispersion. The cell keeps the untreated lattice, so a modified layer can be strained. Energies have no zero-point, thermal or spin–orbit terms, and none is a barrier. Against measurements, r²SCAN+rVV10 overbound atoms on metals by a mean 12% of their bonds (28% for halogens), where RPBE erred by 5%, and its shifts of levels were off by 38%. Both missed our marks. No binding energy was checked on a semiconductor. A rebuilt layer's shift of levels depends on the structure that its search ended in, which all the methods share. In 76 such layers a second search moved it by a mean 22% (0.24 eV) in r²SCAN+rVV10, and by up to 2 eV, with a change of sign. It moved 78 plain overlayers' shifts by a mean 4%, and seven of those by 0.05 to 0.5 eV."], "members": [{"member": "bare GaAs(110), at 11.8 per nm²", "r²SCAN+rVV10": 0.18, "RPBE": 0.28, "rev-vdW-DF2": 0.23, "HSE06": 0.24}, {"member": "bare InP(110), at 10.9 per nm²", "r²SCAN+rVV10": -0.72, "RPBE": -0.62, "rev-vdW-DF2": -0.65, "HSE06": -0.67}], "agreement": {"margin": 0.03, "all methods": {"on_each_member's_sign": {"agree": 2, "disagree": 0}, "on_each_pair's_order": {"agree": 1, "disagree": 0}}, "RPBE against r²SCAN+rVV10": {"on_each_member's_sign": {"agree": 2, "disagree": 0}, "on_each_pair's_order": {"agree": 1, "disagree": 0}, "mean_difference": 0.1, "mean_absolute_difference_as_percent_of_the_mean_size": 22.2, "mean_absolute_difference_in_changes_between_members_as_percent_of_their_mean_size": 0.0}, "rev-vdW-DF2 against r²SCAN+rVV10": {"on_each_member's_sign": {"agree": 2, "disagree": 0}, "on_each_pair's_order": {"agree": 1, "disagree": 0}, "mean_difference": 0.06, "mean_absolute_difference_as_percent_of_the_mean_size": 13.3, "mean_absolute_difference_in_changes_between_members_as_percent_of_their_mean_size": 2.2}, "HSE06 against r²SCAN+rVV10": {"on_each_member's_sign": {"agree": 2, "disagree": 0}, "on_each_pair's_order": {"agree": 1, "disagree": 0}, "mean_difference": 0.055, "mean_absolute_difference_as_percent_of_the_mean_size": 12.2, "mean_absolute_difference_in_changes_between_members_as_percent_of_their_mean_size": 1.1}}}]}